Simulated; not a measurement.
{"material": "amorphous Ga₂Si₂O₇ on InGaAs₂", "family": "amorphous insulators on silicon, germanium and other cubic channels", "design": {"channel": "InGaAs2", "host": "Si", "guest": "Ga", "share": 0.5, "nitrogen": 0}, "what": "one periodic stack of amorphous Ga₂Si₂O₇ and InGaAs₂(001), with two interfaces", "formula": "Ga54In24As40O117Si30", "method": "A stack is periodic, with two abrupt interfaces on InGaAs₂(001), and has no native oxide, interlayer, hydrogen or fixed charge. Both of the channel's faces end in Ga and In. The insulator has just enough extra anions to take the electrons of the faces' cut bonds. The channel is an unstrained, ordered cell of eight atoms, and not a random alloy. The insulator was melted and quenched between the faces by the learned potential PET-MAD, with every mass set to 25 u, under restraints that keep the channel whole, its back bonds free of anions, the anions apart and the film unpolarised. Then r²SCAN relaxed it for up to about eight steps at one k-point, with the channel's inner planes held, and lined up the two sides by the potentials at their atoms. The insulator's edges are medians over 6 cells of the glass alone, which PET-MAD quenched and r²SCAN relaxed. They are from PBE0 with 1/ε∞ of exact exchange, in one snapshot of PET-MAD's zero-point and 300 K vibrations. The channel's edges are HSE06's at r²SCAN's lattice, with the valence edge raised as spin–orbit coupling raises r²SCAN's. The code is our DFT code, but for the channel's lattice and spin–orbit shift and the glass's ε∞, which are VASP's.", "check_against_measurements": {"summary": "This method failed its check, against internal photoemission from one group on 12 channels and photoemission from seven groups on silicon. Between channels, a change in the insulator's conduction edge over the channel's valence edge was 0.68 eV off (root mean square), where 0.5 was allowed and predicting no change gives 0.70. A change of insulator was 0.69 eV off for electrons, against 0.64, and 0.87 for holes, against 0.92. Without silica, both were about twice as far off as predicting no change. Against internal photoemission, the conduction edges of insulators other than silica lay 0.5 eV too low on silicon, on average, and 0.5 eV too high on germanium. Barriers for holes were 0.7 eV too high on average, and Al₂O₃'s and HfO₂'s on silicon 0.9 to 2.3 eV too high. Nine of the alloy channels weren't compared, SiGe among them. The channel's gap, which the barrier for electrons subtracts, is unchecked, as are the density, the permittivity and the bonds.", "properties": {}}, "caveats": ["The potential feels no long-range field, and it sets where the ions near the interface end up, and so the interface's dipole. Melting eight pairs again in r²SCAN moved their mean barriers by up to 0.7 eV, and the standard errors leave that out.", "A stack has a gap if r²SCAN gives it over 0.3 eV at its one k-point. The others are averaged in, and the mean is unsound if they are the majority.", "By our own rule, a cell is partly crystallised if its cations' strongest Bragg peak is over half a perfect crystal's. Glassy ones have 0.15 to 0.4 of it, and some lie between.", "The hybrid's gaps of these glasses can miss those of real films by about 2 eV either way. Silica's is 9.9 eV against a measured 8.9 (Afanas'ev and Stesmans, 2000)."], "this_stack": {"electron_barrier_ev": 2.866, "hole_barrier_ev": 3.45, "r2scan_gap_at_one_k_point_ev": 1.247}, "mean_of_all_stacks": {"electron_barrier_ev": 2.518, "hole_barrier_ev": 3.799, "percent_with_a_gap": 100.0}, "partly_crystallised": false, "strongest_bragg_peak_of_the_cations": 0.157, "mean_atom_of_the_channel_faces": {"bonds_to_insulator_anions": 2.312, "bonds_to_insulator_cations": 0.312, "bonds_along_the_face": 0.0, "share_with_under_four_bonds": 0.0}, "largest_force_left_ev_angstrom": 0.029, "quench_ps": 14.4, "structure_from_learned_potential": {"lattice_angstrom": [[11.782, 0.0, 0.0], [0.0, 11.782, 0.0], [0.0, 0.0, 33.862]], "sites_fractional": [["Ga", 0.0664, 0.0292, 0.4455], ["In", 0.262, 0.2609, 0.4215], ["Ga", 0.9799, 0.4575, 0.4285], ["In", 0.2758, 0.8177, 0.4456], ["Ga", 0.514, 0.9896, 0.4251], ["In", 0.7545, 0.2419, 0.424], ["Ga", 0.4976, 0.4533, 0.4345], ["In", 0.7417, 0.7339, 0.4503], ["As", 0.1165, 0.3777, 0.3813], ["As", 0.3859, 0.1129, 0.3865], ["As", 0.1169, 0.8749, 0.395], ["As", 0.3907, 0.6289, 0.4019], ["As", 0.6124, 0.3619, 0.3847], ["As", 0.907, 0.1163, 0.3932], ["As", 0.6364, 0.8573, 0.3913], ["As", 0.8888, 0.6306, 0.3967], ["Ga", 0.9973, 0.2447, 0.3453], ["In", 0.2427, 0.9923, 0.3462], ["Ga", 0.9986, 0.7485, 0.3493], ["In", 0.2643, 0.5178, 0.3493], ["Ga", 0.4938, 0.243, 0.3443], ["In", 0.7585, 0.0014, 0.3494], ["Ga", 0.5014, 0.7403, 0.3511], ["In", 0.7545, 0.5072, 0.3495], ["As", 0.1151, 0.125, 0.3044], ["As", 0.385, 0.375, 0.3044], ["As", 0.1151, 0.625, 0.3044], ["As", 0.385, 0.875, 0.3044], ["As", 0.6151, 0.125, 0.3044], ["As", 0.885, 0.375, 0.3044], ["As", 0.6151, 0.625, 0.3044], ["As", 0.885, 0.875, 0.3044], ["Ga", 0.0, 0.0, 0.2609], ["In", 0.25, 0.25, 0.2609], ["Ga", 0.0, 0.5, 0.2609], ["In", 0.25, 0.75, 0.2609], ["Ga", 0.5, 0.0, 0.2609], ["In", 0.75, 0.25, 0.2609], ["Ga", 0.5, 0.5, 0.2609], ["In", 0.75, 0.75, 0.2609], ["As", 0.1151, 0.375, 0.2175], ["As", 0.385, 0.125, 0.2175], ["As", 0.1151, 0.875, 0.2175], ["As", 0.385, 0.625, 0.2175], ["As", 0.6151, 0.375, 0.2175], ["As", 0.885, 0.125, 0.2175], ["As", 0.6151, 0.875, 0.2175], ["As", 0.885, 0.625, 0.2175], ["Ga", 0.0, 0.25, 0.174], ["In", 0.25, 0.0, 0.174], ["Ga", 0.0, 0.75, 0.174], ["In", 0.25, 0.5, 0.174], ["Ga", 0.5, 0.25, 0.174], ["In", 0.75, 0.0, 0.174], ["Ga", 0.5, 0.75, 0.174], ["In", 0.75, 0.5, 0.174], ["As", 0.1151, 0.125, 0.1305], ["As", 0.385, 0.375, 0.1305], ["As", 0.1151, 0.625, 0.1305], ["As", 0.385, 0.875, 0.1305], ["As", 0.6151, 0.125, 0.1305], ["As", 0.885, 0.375, 0.1305], ["As", 0.6151, 0.625, 0.1305], ["As", 0.885, 0.875, 0.1305], ["Ga", 0.9923, 0.0111, 0.0875], ["In", 0.2517, 0.2464, 0.0845], ["Ga", 0.0091, 0.4899, 0.0907], ["In", 0.2528, 0.7491, 0.0871], ["Ga", 0.5012, 0.9957, 0.0894], ["In", 0.7441, 0.2578, 0.0858], ["Ga", 0.4855, 0.5123, 0.0889], ["In", 0.7475, 0.7537, 0.0879], ["As", 0.1089, 0.3772, 0.0416], ["As", 0.3901, 0.1094, 0.0459], ["As", 0.113, 0.8862, 0.047], ["As", 0.3858, 0.6356, 0.0407], ["As", 0.6016, 0.3928, 0.0482], ["As", 0.8805, 0.1372, 0.0383], ["As", 0.6105, 0.8745, 0.0443], ["As", 0.8788, 0.6052, 0.0524], ["Ga", 0.9547, 0.2978, 0.997], ["In", 0.2358, 0.0057, 0.9984], ["Ga", 0.012, 0.7265, 0.0218], ["In", 0.2449, 0.5094, 0.9989], ["Ga", 0.5017, 0.2516, 0.0075], ["In", 0.7291, 0.0153, 0.0012], ["Ga", 0.5343, 0.745, 0.9888], ["In", 0.7267, 0.5211, 0.002], ["O", 0.2852, 0.9308, 0.7145], ["O", 0.4223, 0.3095, 0.6416], ["O", 0.7776, 0.4053, 0.813], ["O", 0.5833, 0.1834, 0.6723], ["Si", 0.9324, 0.8985, 0.8016], ["O", 0.8561, 0.4308, 0.5916], ["O", 0.0214, 0.3255, 0.9501], ["Ga", 0.8945, 0.6699, 0.525], ["O", 0.5978, 0.7057, 0.7382], ["O", 0.1194, 0.6554, 0.9862], ["Ga", 0.0821, 0.4461, 0.752], ["Ga", 0.8854, 0.2553, 0.7076], ["O", 0.0959, 0.1851, 0.8291], ["O", 0.2947, 0.905, 0.6259], ["Si", 0.8015, 0.0434, 0.5871], ["Si", 0.771, 0.4556, 0.4825], ["O", 0.0867, 0.7576, 0.9132], ["O", 0.5983, 0.617, 0.8998], ["Si", 0.5827, 0.9529, 0.8688], ["O", 0.0041, 0.5496, 0.9304], ["O", 0.5656, 0.1398, 0.762], ["Ga", 0.1913, 0.8415, 0.8039], ["Ga", 0.0517, 0.1523, 0.7735], ["O", 0.0888, 0.7284, 0.6159], ["O", 0.9751, 0.1599, 0.682], ["O", 0.8268, 0.41, 0.4405], ["Si", 0.1184, 0.7181, 0.5677], ["Si", 0.3196, 0.2248, 0.6508], ["O", 0.7044, 0.6984, 0.98], ["O", 0.0826, 0.4515, 0.8062], ["O", 0.8224, 0.6554, 0.5707], ["Ga", 0.6473, 0.1398, 0.7168], ["Ga", 0.3064, 0.4067, 0.8955], ["Ga", 0.1782, 0.8733, 0.8957], ["Si", 0.6458, 0.5342, 0.6646], ["Ga", 0.1262, 0.9674, 0.5234], ["Ga", 0.5838, 0.5736, 0.5203], ["O", 0.8519, 0.9089, 0.7642], ["O", 0.7412, 0.5549, 0.7046], ["O", 0.363, 0.3503, 0.7578], ["O", 0.1968, 0.2949, 0.5211], ["Si", 0.6695, 0.1091, 0.4903], ["O", 0.442, 0.4617, 0.9073], ["O", 0.122, 0.1848, 0.4573], ["O", 0.7291, 0.5676, 0.6302], ["Si", 0.5866, 0.1327, 0.8079], ["Si", 0.3207, 0.6282, 0.5279], ["O", 0.4599, 0.9577, 0.8915], ["O", 0.2836, 0.2568, 0.9091], ["O", 0.8568, 0.8042, 0.4964], ["Si", 0.8824, 0.508, 0.7003], ["Ga", 0.0747, 0.5549, 0.8477], ["O", 0.5988, 0.0979, 0.4492], ["O", 0.4324, 0.0905, 0.58], ["O", 0.8272, 0.3965, 0.519], ["O", 0.6361, 0.4379, 0.9483], ["O", 0.47, 0.6564, 0.837], ["O", 0.1784, 0.0711, 0.5597], ["O", 0.7401, 0.266, 0.9092], ["O", 0.0006, 0.2227, 0.5228], ["O", 0.6312, 0.2144, 0.9765], ["O", 0.4947, 0.8653, 0.5485], ["Ga", 0.8128, 0.5489, 0.8058], ["Si", 0.0416, 0.6744, 0.946], ["Ga", 0.766, 0.1465, 0.876], ["O", 0.6046, 0.272, 0.6003], ["Ga", 0.8348, 0.7284, 0.8592], ["Ga", 0.7886, 0.2799, 0.7842], ["O", 0.9328, 0.7358, 0.971], ["O", 0.2065, 0.4607, 0.939], ["O", 0.1034, 0.4851, 0.6354], ["O", 0.1988, 0.1578, 0.9741], ["O", 0.4943, 0.8442, 0.6834], ["O", 0.4979, 0.6033, 0.9675], ["O", 0.4345, 0.8974, 0.4589], ["Ga", 0.3794, 0.9403, 0.6721], ["O", 0.5484, 0.6254, 0.6705], ["O", 0.1165, 0.8481, 0.5543], ["Si", 0.3116, 0.2037, 0.9514], ["O", 0.9767, 0.0307, 0.8113], ["Ga", 0.1538, 0.8506, 0.645], ["Si", 0.5596, 0.2898, 0.6443], ["Ga", 0.2408, 0.6719, 0.7302], ["O", 0.1019, 0.9971, 0.8777], ["O", 0.7205, 0.172, 0.8205], ["O", 0.7466, 0.9923, 0.4931], ["O", 0.0755, 0.4071, 0.8789], ["O", 0.0418, 0.8192, 0.7973], ["O", 0.245, 0.7009, 0.7859], ["O", 0.2707, 0.5214, 0.5047], ["Ga", 0.4799, 0.8055, 0.5013], ["O", 0.2238, 0.5722, 0.8629], ["O", 0.9195, 0.1359, 0.8778], ["O", 0.4493, 0.6081, 0.5415], ["O", 0.3588, 0.0936, 0.6579], ["O", 0.944, 0.6123, 0.6811], ["O", 0.6776, 0.0274, 0.8912], ["Ga", 0.1406, 0.3314, 0.8347], ["O", 0.1127, 0.0483, 0.7427], ["O", 0.9272, 0.4618, 0.7428], ["Si", 0.8194, 0.9154, 0.7174], ["O", 0.6112, 0.8182, 0.8661], ["O", 0.3803, 0.2997, 0.978], ["Si", 0.9697, 0.0353, 0.661], ["O", 0.3878, 0.6702, 0.7209], ["Ga", 0.2912, 0.0485, 0.6001], ["O", 0.814, 0.7202, 0.9111], ["O", 0.5995, 0.7069, 0.4887], ["O", 0.9286, 0.236, 0.7631], ["O", 0.3795, 0.3607, 0.4552], ["O", 0.7454, 0.2189, 0.4836], ["O", 0.5051, 0.2259, 0.83], ["O", 0.2664, 0.9668, 0.7912], ["O", 0.6594, 0.5061, 0.5593], ["O", 0.933, 0.9383, 0.6926], ["Si", 0.8625, 0.938, 0.5105], ["O", 0.9822, 0.9924, 0.4933], ["Si", 0.7675, 0.5387, 0.5854], ["O", 0.2448, 0.6638, 0.5657], ["O", 0.2724, 0.9172, 0.938], ["O", 0.008, 0.2802, 0.5937], ["O", 0.2552, 0.2777, 0.6891], ["O", 0.2384, 0.2076, 0.612], ["O", 0.0908, 0.9916, 0.6446], ["O", 0.3992, 0.0894, 0.9506], ["Si", 0.0224, 0.0823, 0.8541], ["O", 0.565, 0.0071, 0.8254], ["Si", 0.7308, 0.6852, 0.7312], ["Si", 0.074, 0.4285, 0.9266], ["Si", 0.7999, 0.7712, 0.9539], ["Si", 0.5384, 0.5298, 0.9295], ["O", 0.676, 0.9961, 0.5961], ["Si", 0.589, 0.6837, 0.858], ["O", 0.5842, 0.1149, 0.528], ["O", 0.1671, 0.7385, 0.6853], ["O", 0.9303, 0.6088, 0.8414], ["O", 0.0505, 0.4008, 0.4727], ["Ga", 0.3286, 0.3806, 0.5082], ["O", 0.2936, 0.36, 0.8406], ["O", 0.0386, 0.6441, 0.5389], ["O", 0.8744, 0.0433, 0.6272], ["O", 0.8909, 0.3883, 0.6743], ["O", 0.1464, 0.2941, 0.7561], ["O", 0.8676, 0.9513, 0.5575], ["O", 0.8109, 0.6544, 0.7673], ["Si", 0.408, 0.9569, 0.935], ["O", 0.7098, 0.6467, 0.8368], ["Ga", 0.5092, 0.226, 0.5617], ["O", 0.7287, 0.0129, 0.7116], ["Ga", 0.3987, 0.3028, 0.8061], ["Ga", 0.8795, 0.2904, 0.554], ["O", 0.8004, 0.1648, 0.566], ["O", 0.777, 0.7884, 0.7053], ["O", 0.8084, 0.358, 0.9808], ["O", 0.6102, 0.4045, 0.6656], ["O", 0.787, 0.9038, 0.9604], ["Ga", 0.3171, 0.67, 0.8354], ["O", 0.1922, 0.9637, 0.4746], ["O", 0.1589, 0.5419, 0.7215], ["O", 0.4428, 0.3414, 0.5385], ["Si", 0.0835, 0.2804, 0.4911], ["Si", 0.7037, 0.3102, 0.9511], ["Ga", 0.1315, 0.2208, 0.5686], ["O", 0.3301, 0.7395, 0.4979], ["O", 0.4772, 0.8739, 0.9645], ["Si", 0.2462, 0.0182, 0.7477], ["Ga", 0.5526, 0.9933, 0.5655], ["O", 0.8115, 0.5906, 0.4859], ["O", 0.7429, 0.2642, 0.7309], ["O", 0.8621, 0.8664, 0.8409], ["Si", 0.2725, 0.2673, 0.7358], ["O", 0.6263, 0.4705, 0.477], ["Si", 0.5007, 0.7188, 0.7025], ["Ga", 0.0892, 0.6174, 0.661], ["O", 0.2537, 0.8094, 0.8541], ["O", 0.3126, 0.1415, 0.749], ["Ga", 0.9806, 0.4058, 0.624]]}, "structure_after_r2scan": {"lattice_angstrom": [[11.782, 0.0, 0.0], [0.0, 11.782, 0.0], [0.0, 0.0, 33.862]], "sites_fractional": [["Ga", 0.066, 0.035, 0.4453], ["In", 0.2619, 0.2645, 0.4218], ["Ga", 0.9802, 0.4631, 0.4274], ["In", 0.2729, 0.823, 0.445], ["Ga", 0.5138, 0.9941, 0.4239], ["In", 0.755, 0.2482, 0.4234], ["Ga", 0.5002, 0.4571, 0.4342], ["In", 0.7408, 0.7397, 0.4489], ["As", 0.1176, 0.3804, 0.3809], ["As", 0.3846, 0.1166, 0.3864], ["As", 0.1133, 0.8753, 0.3944], ["As", 0.3921, 0.6325, 0.4022], ["As", 0.6122, 0.3651, 0.3837], ["As", 0.9089, 0.1204, 0.394], ["As", 0.6356, 0.86, 0.3904], ["As", 0.8892, 0.6356, 0.396], ["Ga", 0.9995, 0.2464, 0.3455], ["In", 0.2423, 0.9923, 0.3468], ["Ga", 0.9993, 0.7494, 0.3485], ["In", 0.2665, 0.52, 0.3497], ["Ga", 0.4941, 0.2441, 0.3442], ["In", 0.7606, 0.0034, 0.3501], ["Ga", 0.5013, 0.742, 0.3509], ["In", 0.7561, 0.5092, 0.3496], ["As", 0.1151, 0.125, 0.3044], ["As", 0.385, 0.375, 0.3044], ["As", 0.1151, 0.625, 0.3044], ["As", 0.385, 0.875, 0.3044], ["As", 0.6151, 0.125, 0.3044], ["As", 0.885, 0.375, 0.3044], ["As", 0.6151, 0.625, 0.3044], ["As", 0.885, 0.875, 0.3044], ["Ga", 0.0, 0.0, 0.2609], ["In", 0.25, 0.25, 0.2609], ["Ga", 0.0, 0.5, 0.2609], ["In", 0.25, 0.75, 0.2609], ["Ga", 0.5, 0.0, 0.2609], ["In", 0.75, 0.25, 0.2609], ["Ga", 0.5, 0.5, 0.2609], ["In", 0.75, 0.75, 0.2609], ["As", 0.1151, 0.375, 0.2175], ["As", 0.385, 0.125, 0.2175], ["As", 0.1151, 0.875, 0.2175], ["As", 0.385, 0.625, 0.2175], ["As", 0.6151, 0.375, 0.2175], ["As", 0.885, 0.125, 0.2175], ["As", 0.6151, 0.875, 0.2175], ["As", 0.885, 0.625, 0.2175], ["Ga", 0.0, 0.25, 0.174], ["In", 0.25, 0.0, 0.174], ["Ga", 0.0, 0.75, 0.174], ["In", 0.25, 0.5, 0.174], ["Ga", 0.5, 0.25, 0.174], ["In", 0.75, 0.0, 0.174], ["Ga", 0.5, 0.75, 0.174], ["In", 0.75, 0.5, 0.174], ["As", 0.1151, 0.125, 0.1305], ["As", 0.385, 0.375, 0.1305], ["As", 0.1151, 0.625, 0.1305], ["As", 0.385, 0.875, 0.1305], ["As", 0.6151, 0.125, 0.1305], ["As", 0.885, 0.375, 0.1305], ["As", 0.6151, 0.625, 0.1305], ["As", 0.885, 0.875, 0.1305], ["Ga", 0.9904, 0.0123, 0.0871], ["In", 0.2494, 0.2492, 0.0845], ["Ga", 0.0067, 0.492, 0.0898], ["In", 0.2529, 0.7489, 0.0871], ["Ga", 0.5015, 0.9955, 0.0891], ["In", 0.7456, 0.2566, 0.0855], ["Ga", 0.4858, 0.5121, 0.0881], ["In", 0.7434, 0.7585, 0.0873], ["As", 0.1086, 0.3802, 0.04], ["As", 0.3883, 0.1105, 0.046], ["As", 0.1114, 0.8857, 0.047], ["As", 0.3869, 0.6371, 0.0394], ["As", 0.603, 0.3923, 0.0471], ["As", 0.8804, 0.1377, 0.0368], ["As", 0.6066, 0.8766, 0.0419], ["As", 0.8747, 0.6076, 0.0514], ["Ga", 0.9553, 0.2997, 0.9953], ["In", 0.2379, 0.0004, 0.9987], ["Ga", 0.0084, 0.7288, 0.021], ["In", 0.2413, 0.5168, 0.9971], ["Ga", 0.5022, 0.2504, 0.007], ["In", 0.7216, 0.0238, 0.9988], ["Ga", 0.5343, 0.7412, 0.9861], ["In", 0.7276, 0.5211, 0.0003], ["O", 0.2877, 0.948, 0.7178], ["O", 0.4207, 0.3214, 0.6378], ["O", 0.7585, 0.4177, 0.8085], ["O", 0.5797, 0.1988, 0.6703], ["Si", 0.9262, 0.9088, 0.7993], ["O", 0.8512, 0.4318, 0.5924], ["O", 0.021, 0.335, 0.9486], ["Ga", 0.8979, 0.6795, 0.5225], ["O", 0.5877, 0.7154, 0.7359], ["O", 0.1178, 0.6628, 0.9845], ["Ga", 0.0752, 0.4627, 0.7508], ["Ga", 0.879, 0.2654, 0.7068], ["O", 0.089, 0.1988, 0.8273], ["O", 0.2915, 0.9192, 0.6267], ["Si", 0.7993, 0.0501, 0.5859], ["Si", 0.7735, 0.462, 0.4818], ["O", 0.0798, 0.7725, 0.9128], ["O", 0.5934, 0.6165, 0.8976], ["Si", 0.5748, 0.9583, 0.8668], ["O", 0.0066, 0.5596, 0.9284], ["O", 0.5592, 0.1434, 0.7594], ["Ga", 0.1834, 0.8583, 0.8024], ["Ga", 0.0457, 0.1668, 0.7723], ["O", 0.0877, 0.7369, 0.6135], ["O", 0.9678, 0.1722, 0.6798], ["O", 0.8277, 0.4151, 0.4396], ["Si", 0.1254, 0.7319, 0.5662], ["Si", 0.3199, 0.2377, 0.6505], ["O", 0.7008, 0.6986, 0.9772], ["O", 0.076, 0.4626, 0.8047], ["O", 0.8413, 0.6545, 0.57], ["Ga", 0.6415, 0.1505, 0.7146], ["Ga", 0.3136, 0.3877, 0.8983], ["Ga", 0.173, 0.885, 0.8945], ["Si", 0.6448, 0.5493, 0.6619], ["Ga", 0.13, 0.9765, 0.5232], ["Ga", 0.5853, 0.5808, 0.5186], ["O", 0.8445, 0.9242, 0.7622], ["O", 0.7359, 0.5689, 0.7028], ["O", 0.3535, 0.3704, 0.7594], ["O", 0.1966, 0.3037, 0.5205], ["Si", 0.6674, 0.1179, 0.4892], ["O", 0.4463, 0.454, 0.9041], ["O", 0.1219, 0.1912, 0.457], ["O", 0.7319, 0.5809, 0.6285], ["Si", 0.5787, 0.1363, 0.8055], ["Si", 0.3205, 0.6318, 0.5264], ["O", 0.4514, 0.9661, 0.8887], ["O", 0.288, 0.2398, 0.9083], ["O", 0.8522, 0.8133, 0.4947], ["Si", 0.877, 0.5224, 0.6998], ["Ga", 0.061, 0.5675, 0.8457], ["O", 0.5999, 0.1023, 0.4475], ["O", 0.4303, 0.097, 0.5793], ["O", 0.8324, 0.4051, 0.5183], ["O", 0.6353, 0.4383, 0.9471], ["O", 0.4587, 0.6659, 0.8367], ["O", 0.1801, 0.0848, 0.5581], ["O", 0.7341, 0.2688, 0.9071], ["O", 0.9994, 0.2305, 0.522], ["O", 0.6323, 0.2123, 0.9752], ["O", 0.4999, 0.869, 0.5466], ["Ga", 0.8016, 0.5598, 0.8033], ["Si", 0.0385, 0.6848, 0.9447], ["Ga", 0.7587, 0.1511, 0.8735], ["O", 0.6053, 0.283, 0.5981], ["Ga", 0.8224, 0.7387, 0.857], ["Ga", 0.7784, 0.2889, 0.7826], ["O", 0.9279, 0.7401, 0.9701], ["O", 0.2087, 0.4597, 0.9355], ["O", 0.0983, 0.4959, 0.6345], ["O", 0.2003, 0.1523, 0.9739], ["O", 0.4877, 0.8571, 0.6821], ["O", 0.4923, 0.6004, 0.9648], ["O", 0.4328, 0.9007, 0.4569], ["Ga", 0.3733, 0.9555, 0.6734], ["O", 0.5494, 0.6429, 0.6664], ["O", 0.1448, 0.8646, 0.5574], ["Si", 0.3148, 0.1948, 0.9519], ["O", 0.9753, 0.0399, 0.8087], ["Ga", 0.1488, 0.8616, 0.6423], ["Si", 0.558, 0.3037, 0.6417], ["Ga", 0.2364, 0.6886, 0.7282], ["O", 0.0973, 0.0089, 0.876], ["O", 0.7117, 0.1789, 0.8181], ["O", 0.7511, 0.0059, 0.491], ["O", 0.0642, 0.417, 0.877], ["O", 0.0353, 0.8292, 0.7936], ["O", 0.2476, 0.7246, 0.7823], ["O", 0.2697, 0.5274, 0.502], ["Ga", 0.4787, 0.8108, 0.4997], ["O", 0.2059, 0.5937, 0.8584], ["O", 0.9119, 0.1436, 0.8744], ["O", 0.4491, 0.6083, 0.5391], ["O", 0.3588, 0.1078, 0.6587], ["O", 0.9385, 0.6246, 0.6792], ["O", 0.6704, 0.0329, 0.8887], ["Ga", 0.1338, 0.3456, 0.8344], ["O", 0.1096, 0.0716, 0.7386], ["O", 0.9199, 0.4817, 0.743], ["Si", 0.8143, 0.9279, 0.7154], ["O", 0.6034, 0.8234, 0.8663], ["O", 0.3833, 0.2962, 0.9755], ["Si", 0.9659, 0.0461, 0.6599], ["O", 0.3795, 0.6739, 0.7135], ["Ga", 0.2879, 0.0599, 0.5998], ["O", 0.8121, 0.7283, 0.9092], ["O", 0.5978, 0.7123, 0.4863], ["O", 0.9205, 0.2479, 0.762], ["O", 0.3799, 0.3664, 0.4537], ["O", 0.7358, 0.2328, 0.4828], ["O", 0.4952, 0.2273, 0.8277], ["O", 0.247, 0.9923, 0.793], ["O", 0.6647, 0.5199, 0.5575], ["O", 0.9299, 0.9478, 0.6912], ["Si", 0.862, 0.9461, 0.5098], ["O", 0.9847, 0.9962, 0.4935], ["Si", 0.7722, 0.5457, 0.5845], ["O", 0.2452, 0.664, 0.5647], ["O", 0.2708, 0.9188, 0.9367], ["O", 0.0078, 0.2892, 0.5933], ["O", 0.2597, 0.2954, 0.6886], ["O", 0.2367, 0.2177, 0.6121], ["O", 0.0868, 0.0031, 0.6429], ["O", 0.4039, 0.0829, 0.9523], ["Si", 0.0182, 0.0927, 0.8518], ["O", 0.56, 0.0095, 0.8226], ["Si", 0.7214, 0.6989, 0.7297], ["Si", 0.0728, 0.437, 0.9244], ["Si", 0.7959, 0.7759, 0.9524], ["Si", 0.5369, 0.5273, 0.9275], ["O", 0.674, 0.0036, 0.5948], ["Si", 0.5791, 0.6893, 0.8572], ["O", 0.5808, 0.1189, 0.5266], ["O", 0.1607, 0.7542, 0.6838], ["O", 0.917, 0.6184, 0.8386], ["O", 0.0523, 0.407, 0.4712], ["Ga", 0.329, 0.3878, 0.5072], ["O", 0.2874, 0.3643, 0.8426], ["O", 0.0472, 0.6787, 0.5316], ["O", 0.8719, 0.0521, 0.6257], ["O", 0.8875, 0.4004, 0.675], ["O", 0.1374, 0.3111, 0.7527], ["O", 0.8654, 0.9559, 0.5568], ["O", 0.8005, 0.6695, 0.7659], ["Si", 0.4073, 0.9543, 0.9332], ["O", 0.6981, 0.6569, 0.8341], ["Ga", 0.509, 0.2311, 0.5607], ["O", 0.7273, 0.0275, 0.7071], ["Ga", 0.3889, 0.309, 0.8059], ["Ga", 0.8789, 0.2976, 0.554], ["O", 0.7998, 0.1699, 0.5633], ["O", 0.7675, 0.802, 0.7037], ["O", 0.8082, 0.3577, 0.9787], ["O", 0.6072, 0.4201, 0.6623], ["O", 0.7806, 0.908, 0.9592], ["Ga", 0.3065, 0.6852, 0.8334], ["O", 0.1922, 0.9699, 0.4735], ["O", 0.1509, 0.5592, 0.7198], ["O", 0.4452, 0.3452, 0.5357], ["Si", 0.0834, 0.2877, 0.4907], ["Si", 0.7027, 0.3108, 0.9498], ["Ga", 0.1317, 0.2318, 0.5684], ["O", 0.3297, 0.7445, 0.497], ["O", 0.4802, 0.8651, 0.9585], ["Si", 0.2403, 0.039, 0.7485], ["Ga", 0.5495, 0.9987, 0.565], ["O", 0.8143, 0.5977, 0.4842], ["O", 0.7354, 0.2744, 0.7291], ["O", 0.8549, 0.8754, 0.838], ["Si", 0.2669, 0.2869, 0.7356], ["O", 0.6295, 0.4771, 0.4758], ["Si", 0.4942, 0.7298, 0.6993], ["Ga", 0.0857, 0.6278, 0.661], ["O", 0.2477, 0.8258, 0.852], ["O", 0.3074, 0.1624, 0.7509], ["Ga", 0.9773, 0.412, 0.6249]]}, "definitions": "The barrier for holes is the channel's valence edge less the insulator's, and that for electrons is the insulator's conduction edge less the channel's. By our own rule, the glass's valence edge passes over one filled level for every 20 anions, which in oxides usually puts it 0.2 to 0.7 eV under the highest, and with nitrogen can put it further. Its conduction edge passes over up to as many empty levels that are spread over fewer than ten atoms.", "run_times": ["r²SCAN and HSE06 on the channel's crystal in our DFT code (8 atoms): 279 s on 16 vCPUs (AMD EPYC).", "melt, quench and vibrations of the glass with PET-MAD, 6 runs (121 atoms): 2,472 to 2,570 s each on 4 vCPUs (AMD EPYC).", "r²SCAN relaxation of the glass in our DFT code, 6 runs (121 atoms): 271 to 536 s each on 16 vCPUs (AMD EPYC, Intel Xeon).", "levels of the glass in our DFT code, once with HSE06 and twice with dielectric-dependent PBE0, 6 runs (121 atoms): 306 to 722 s each on 16 vCPUs (AMD EPYC).", "melt and quench of the insulator on the channel with PET-MAD, 10 runs (265 atoms): 557 to 1,673 s each on 16 vCPUs (AMD EPYC, Intel Xeon).", "r²SCAN relaxation of the stack in our DFT code, 10 runs (265 atoms): 270 to 821 s each on 16 vCPUs (AMD EPYC, Intel Xeon)."]}